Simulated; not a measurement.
{"formula": "Zr2MnAl", "space_group": "P4/mmm", "property": "plasma frequency and Fermi velocity", "method": {"name": "r²SCAN", "program": "The DFT code and BoltzTraP2 26.3.1", "known_error": "In our tests on 28 metals, its plasma frequencies missed the measured ones by 13% in the median and were mostly too high, most of all in the magnets Fe and FeSn, at 1.7 and 2.6 times the measured."}, "notes": ["BoltzTraP2 interpolated the bands from 330 irreducible k-points. The sums over the Fermi surface are at 300 K, without spin–orbit coupling. The plasma frequency is Drude's, unscreened. All electrons are taken to have one mean free path λ, which isn't calculated. Correlations that make electrons heavier are left out.", "These are the figures of the magnetic order that is given, and can change much with that order.", "The remaining notes are on the crystal's structure and ground state.", "r²SCAN can give a metal moments that are too large, or that the real one lacks, and can choose the wrong order."], "caution": "The crystal's structure or ground state is in some doubt; see the notes after the results.", "values": {"plasma_frequency_eV": 2.93, "rms_fermi_velocity_1e5_m_per_s": 3.41, "resistivity_times_mean_free_path_1e-16_ohm_m2": 21.7, "lowest_plasma_frequency_eV": 1.9, "highest_plasma_frequency_eV": 3.33, "resistivity_times_mean_free_path_along_best_axis_1e-16_ohm_m2": 16.8, "resistivity_times_mean_free_path_along_worst_axis_1e-16_ohm_m2": 51.0}, "structure": {"cell": {"a": 3.085, "c": 8.046}, "sites": [["Zr", "2g", 0, 0, 0.2475], ["Mn", "1c", 0.5, 0.5, 0], ["Al", "1d", 0.5, 0.5, 0.5]], "relaxed_in": "r²SCAN", "starting_structure": "a calculated one from the Alexandria database"}, "ground_state": {"method": "r²SCAN", "program": "dft", "energy_above_hull_meV_per_atom": 103, "magnetic_order": "antiferromagnetic"}, "notes_on_the_results": {"notes": ["The plasma frequency is 3.33 eV in the ab plane and 1.90 along c, with a root mean square of 2.93. On their own k-mesh, these sums have 0.54 states per eV and atom at the Fermi level.", "The resistivity times λ is 16.8 × 10⁻¹⁶ Ω m² in the ab plane and 51.0 along c, with a harmonic mean of 21.7.", "The remaining notes are on the crystal's structure and ground state.", "The crystal's relaxation moved far from the starting structure."]}, "run_times": {"this_property": ["r²SCAN single point with band energies, 5 runs (8 atoms, 576 k-points, spin-polarised): from 10 s (bands at 330 k-points) to 18 s (bands at 144 k-points) on 16 vCPUs, summing to 73 s.", "BoltzTraP2, band interpolation and Boltzmann transport, 3 runs (8 atoms, 12 bands): from 4 s (63 irreducible k-points) to 5 s (330 irreducible k-points) on 4 vCPUs (AMD EPYC), summing to 13 s.", "Together these used 20 vCPU-minutes."]}}